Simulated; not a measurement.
{"material": "amorphous SiO₂/largely crystalline HfO₂ with an oxide layer of 50% Dy and 50% Po", "family": "dipole layers between amorphous silica and largely crystalline hafnia", "design": {"dopant": "Dy", "codopant": "Po", "share": 50}, "added_cations_1e14_per_cm2": {"Dy": 3.63, "Po": 3.63}, "method": "Learned potentials made this structure. NEP89 quenched the two films, and PET-MAD relaxed them, and then, with every mass set to 25 u, melted the middle of the stack at 5000 K, held it at 3200 K for 4.5 ps, cooled it to 1400 K in 9 ps and then to 100 K, and relaxed it. r²SCAN in our DFT code at 500 eV (PAW, Γ point, dipole correction) then relaxed it for up to 12 steps, towards 0.12 eV/Å. Atoms tagged 0 stayed where the potentials put them, and those tagged 2 moved as one body. The undoped stacks' and crystalline oxides' values were calculated beforehand in our DFT code, with the same PAW files. A threshold shift is the vacuum step of a blank, which is the same stack with a layer of HfO₂, less this stack's. The learned potential is poor for open 4f shells, so it melted Y in place of Dy, and only the DFT relaxation tells the two apart. There Dy is trivalent, with its 4f electrons held in the core, so their levels are left out of the gap.", "check_against_measurements": "This method missed its check: for six elements, differences between mean shifts were 0.32 V off, where 0.25 was allowed and predicting no change gives 0.44. That supports a large change's direction, and not its size. The other quantities are unchecked. Measured with Dy alone, in other stacks: about −0.25 V from a 1 nm cap, of which an unknown share reached the interface (Van Elshocht et al., Journal of Vacuum Science and Technology B 27, 209, 2009). No measured shift was compared for Po.", "limits": "There is no silicon channel, gate metal or fixed charge, and the layer was put at the interface by hand. The potentials have no explicit long-range electrostatics. PET-MAD's energies favour large dipoles more than r²SCAN's do, so it probably exaggerates differences between layers. The slab's free faces can set its gap. The melt's height is fixed by an assumed volume for each oxide, which the added thickness mostly repeats.", "note": "This is one small glass. Its step scatters from glass to glass by 0.6 to 1.2 V, depending on the layer, so only the mean of many is a prediction. A state's shares are as our DFT code divides it among the atoms, and another division would give other shares.", "caution": "Some of these results are doubtful; see the notes after them.", "zero_of_the_shifts": "The blank only adds HfO₂ to HfO₂, which should shift nothing, yet its vacuum step lies 0.26 ± 0.05 V from that of the stack with no layer, for an unknown cause. So the zero of these shifts is unsure by about that much, and those from the blank were mostly more negative than the measured ones.", "threshold_shift_of_all_cells_V": {"mean": -0.681, "standard_error": 0.073, "cells": 126, "mean_from_the_stack_with_no_layer": -0.402}, "r2SCAN": {"vacuum_step_hafnia_less_silica_eV": -1.243, "slab_gap_eV": 3.037, "highest_filled_state_shares": {"O": 0.96, "Si": 0.02, "Hf": 0.01, "Po": 0.01, "Dy": 0.0}, "lowest_empty_state_shares": {"O": 0.46, "Si": 0.02, "Hf": 0.02, "Po": 0.49, "Dy": 0.0}, "threshold_shift_V": 0.476, "largest_force_left_eV_per_angstrom": 0.526, "dopants": {"Dy": {"effective_coordination_number": 5.71, "oxygen_bond_angstrom": 2.318, "share_of_its_oxygens_on_Si": 0.4, "share_of_its_oxygens_on_Hf": 0.6}, "Po": {"effective_coordination_number": 3.43, "oxygen_bond_angstrom": 2.05, "share_of_its_oxygens_on_Si": 0.47, "share_of_its_oxygens_on_Hf": 0.47}}, "Si_O_Si_bridges": 40, "oxygens_on_one_Si": 16, "O_O_bonds": 0}, "structure_from_the_learned_potentials": {"cell_angstrom": [10.5, 10.5, 30.0], "elements": "O Si Si O O Si Si O O Si O O O O O O Si Si O O O O O Si O O O O O Si O O Si Si Si O O O O O Si O Si O O Si O Si O O O O O O Si Si Si O Si O Si O O O O O Si Si Si O O O O O Hf O O O O O Hf O Hf O Hf O O O O Hf O O O O O Hf O Hf Hf O Hf O O Hf Hf O O O O Hf O O Hf O O Hf Hf O Hf Hf O Hf Hf O O O Hf O O O O Hf O Hf O O Hf Hf O O O O O O Po O Po Dy O O Dy O Po Dy O O Po O O O O O O O O Dy", "tags": "1000100101101101111100110000111110100111001011001001100111001011001001112222122121212212112222211222212112121122122112121111112121122112221111111111111111111111111111", "positions_angstrom": [[6.326, 0.33, 14.81], [0.858, 0.258, 6.824], [0.683, 7.931, 6.476], [0.767, 7.976, 8.106], [6.961, 5.265, 16.591], [5.648, 7.048, 6.731], [1.409, 3.101, 6.889], [4.811, 7.031, 13.377], [6.904, 7.275, 5.678], [3.763, 1.24, 10.804], [10.315, 8.638, 12.651], [8.52, 2.298, 8.352], [4.844, 8.252, 16.128], [7.257, 10.234, 12.268], [2.857, 6.079, 8.196], [2.792, 0.16, 11.428], [0.017, 4.922, 10.994], [7.347, 4.237, 15.368], [10.285, 6.55, 11.035], [2.016, 8.584, 10.244], [10.346, 3.455, 6.631], [1.143, 9.414, 5.942], [0.271, 1.492, 12.692], [9.784, 8.127, 11.256], [4.306, 6.373, 6.075], [8.108, 4.556, 7.13], [7.948, 8.412, 7.763], [8.141, 2.042, 5.878], [8.161, 8.03, 11.23], [8.128, 2.975, 9.772], [8.679, 4.871, 14.7], [3.829, 4.202, 9.339], [4.715, 7.039, 11.766], [8.178, 8.204, 6.142], [6.691, 0.394, 10.911], [1.36, 10.481, 8.347], [1.685, 6.778, 5.948], [2.912, 2.625, 11.065], [6.471, 9.776, 9.747], [1.42, 4.91, 10.142], [8.206, 0.493, 6.432], [6.148, 6.028, 7.879], [0.546, 2.918, 13.364], [6.993, 0.261, 7.527], [1.816, 6.704, 16.969], [2.867, 9.052, 11.538], [1.627, 2.932, 8.476], [8.802, 3.104, 6.955], [10.062, 9.229, 10.07], [5.395, 8.51, 7.46], [6.852, 3.969, 9.381], [9.397, 3.883, 10.309], [3.47, 6.241, 11.022], [9.749, 0.4, 6.946], [2.838, 5.842, 6.602], [2.948, 2.87, 9.407], [7.596, 6.536, 11.014], [5.988, 6.512, 10.951], [6.639, 9.308, 8.195], [1.596, 1.596, 6.256], [3.203, 1.489, 15.965], [2.412, 4.269, 6.316], [4.438, 8.612, 11.374], [7.644, 1.714, 10.664], [9.667, 7.594, 5.953], [8.064, 9.692, 5.437], [2.882, 5.487, 9.704], [0.899, 9.18, 9.197], [7.376, 5.182, 8.447], [8.141, 6.12, 9.519], [8.068, 5.723, 12.331], [3.786, 1.467, 9.174], [4.522, 6.394, 22.751], [4.192, 8.143, 24.562], [3.044, 9.894, 24.136], [7.001, 4.644, 24.516], [8.745, 9.411, 19.7], [9.445, 8.147, 24.559], [7.044, 9.897, 22.557], [9.289, 7.182, 16.489], [0.38, 1.144, 23.03], [5.994, 8.16, 20.834], [5.636, 4.643, 23.038], [2.086, 3.118, 13.874], [3.046, 2.894, 24.134], [1.749, 4.649, 24.512], [0.322, 2.386, 18.776], [7.05, 6.388, 22.555], [6.138, 10.099, 18.61], [7.096, 2.989, 20.314], [4.52, 2.894, 22.743], [4.518, 9.897, 22.752], [9.771, 6.398, 22.746], [1.747, 1.144, 24.502], [9.444, 4.649, 24.563], [1.932, 9.499, 20.36], [3.724, 9.978, 19.64], [8.3, 6.394, 24.139], [5.635, 1.146, 23.041], [9.442, 1.14, 24.558], [8.298, 2.895, 24.144], [2.181, 4.843, 19.214], [1.794, 2.898, 22.55], [8.62, 5.835, 17.867], [1.456, 2.978, 20.274], [7.05, 2.895, 22.558], [0.768, 0.967, 20.833], [9.77, 2.898, 22.754], [3.601, 5.398, 15.031], [10.252, 2.507, 16.721], [9.764, 9.894, 22.741], [7.003, 8.144, 24.508], [5.416, 6.401, 15.496], [1.794, 9.891, 22.549], [1.799, 6.394, 22.55], [4.578, 1.215, 19.162], [9.841, 0.558, 19.264], [4.189, 1.149, 24.562], [6.842, 6.213, 20.464], [3.046, 6.393, 24.137], [10.222, 6.68, 18.907], [7.066, 9.964, 20.411], [1.187, 6.386, 20.227], [6.87, 6.941, 18.647], [0.47, 4.616, 20.986], [6.22, 2.453, 18.62], [0.385, 4.648, 23.035], [0.245, 4.276, 12.467], [1.751, 8.146, 24.506], [7.026, 7.372, 14.689], [0.558, 8.164, 21.014], [8.298, 9.893, 24.138], [7.0, 1.148, 24.517], [0.437, 8.088, 17.246], [4.477, 6.015, 17.487], [4.191, 4.64, 24.557], [0.384, 8.148, 23.031], [5.632, 8.145, 23.038], [3.251, 2.424, 19.823], [5.797, 1.198, 20.9], [5.758, 4.622, 20.896], [8.091, 4.756, 19.767], [1.785, 2.034, 16.531], [0.805, 9.658, 18.684], [7.975, 1.09, 13.716], [9.624, 4.268, 17.267], [3.968, 3.857, 13.758], [0.865, 10.121, 13.876], [9.162, 10.402, 14.671], [0.854, 9.168, 15.785], [6.79, 1.008, 16.89], [3.083, 0.355, 14.817], [2.769, 4.977, 17.205], [4.597, 9.339, 14.259], [6.046, 4.528, 14.421], [7.608, 2.704, 15.756], [8.821, 6.791, 14.095], [4.201, 2.728, 15.419], [5.253, 1.063, 11.365], [9.033, 1.02, 17.444], [2.716, 7.654, 19.667], [2.562, 8.784, 13.081], [8.32, 1.392, 20.35], [4.247, 0.993, 17.151], [10.221, 2.825, 14.763], [4.756, 8.162, 18.464]]}, "structure_after_r2SCAN": {"cell_angstrom": [10.5, 10.5, 30.0], "elements": "O Si Si O O Si Si O O Si O O O O O O Si Si O O O O O Si O O O O O Si O O Si Si Si O O O O O Si O Si O O Si O Si O O O O O O Si Si Si O Si O Si O O O O O Si Si Si O O O O O Hf O O O O O Hf O Hf O Hf O O O O Hf O O O O O Hf O Hf Hf O Hf O O Hf Hf O O O O Hf O O Hf O O Hf Hf O Hf Hf O Hf Hf O O O Hf O O O O Hf O Hf O O Hf Hf O O O O O O Po O Po Dy O O Dy O Po Dy O O Po O O O O O O O O Dy", "tags": "1000100101101101111100110000111110100111001011001001100111001011001001112222122121212212112222211222212112121122122112121111112121122112221111111111111111111111111111", "positions_angstrom": [[6.128, 0.06, 14.649], [0.858, 0.258, 6.824], [0.683, 7.931, 6.476], [0.767, 7.976, 8.106], [6.657, 4.928, 16.507], [5.648, 7.048, 6.731], [1.409, 3.101, 6.889], [4.624, 6.756, 13.36], [6.904, 7.275, 5.678], [3.757, 1.166, 10.82], [9.993, 8.535, 12.801], [8.52, 2.298, 8.352], [4.556, 7.896, 16.061], [7.346, 10.17, 12.201], [2.857, 6.079, 8.196], [2.814, 0.109, 11.527], [-0.025, 4.875, 11.022], [7.076, 3.915, 15.299], [10.244, 6.501, 11.133], [2.113, 8.614, 10.147], [10.346, 3.455, 6.631], [1.143, 9.414, 5.942], [-0.246, 1.339, 12.678], [9.687, 8.065, 11.324], [4.306, 6.373, 6.075], [8.108, 4.556, 7.13], [7.948, 8.412, 7.763], [8.141, 2.042, 5.878], [8.081, 7.991, 11.137], [8.107, 2.96, 9.768], [8.361, 4.569, 14.579], [3.792, 4.161, 9.344], [4.627, 6.923, 11.76], [8.178, 8.204, 6.142], [6.693, 0.359, 10.906], [1.36, 10.481, 8.347], [1.685, 6.778, 5.948], [2.886, 2.552, 11.05], [6.422, 9.76, 9.737], [1.36, 4.885, 10.138], [8.206, 0.493, 6.432], [6.148, 6.028, 7.879], [0.29, 2.733, 13.318], [6.993, 0.261, 7.527], [1.532, 6.386, 16.82], [2.802, 8.993, 11.548], [1.627, 2.932, 8.476], [8.802, 3.104, 6.955], [10.134, 9.167, 10.181], [5.395, 8.51, 7.46], [6.852, 3.969, 9.381], [9.364, 3.859, 10.316], [3.386, 6.211, 10.98], [9.749, 0.4, 6.946], [2.838, 5.842, 6.602], [2.947, 2.807, 9.4], [7.514, 6.503, 10.972], [5.904, 6.507, 10.892], [6.639, 9.308, 8.195], [1.596, 1.596, 6.256], [2.901, 1.12, 15.9], [2.412, 4.269, 6.316], [4.394, 8.549, 11.573], [7.596, 1.704, 10.641], [9.667, 7.594, 5.953], [8.064, 9.692, 5.437], [2.82, 5.438, 9.676], [0.899, 9.18, 9.197], [7.376, 5.182, 8.447], [8.143, 6.107, 9.506], [7.926, 5.656, 12.276], [3.778, 1.396, 9.185], [4.09, 5.853, 22.647], [3.76, 7.603, 24.458], [2.611, 9.353, 24.032], [6.568, 4.103, 24.412], [8.354, 8.907, 19.576], [9.013, 7.606, 24.455], [6.611, 9.357, 22.452], [8.95, 6.728, 16.448], [-0.053, 0.604, 22.926], [5.549, 7.648, 20.718], [5.204, 4.103, 22.934], [1.898, 2.597, 13.67], [2.614, 2.353, 24.03], [1.316, 4.109, 24.408], [-0.004, 1.86, 18.627], [6.617, 5.847, 22.45], [5.762, 9.624, 18.524], [6.714, 2.479, 20.247], [4.087, 2.353, 22.639], [4.086, 9.356, 22.648], [9.338, 5.857, 22.642], [1.315, 0.604, 24.398], [9.012, 4.109, 24.458], [1.54, 8.991, 20.286], [3.285, 9.508, 19.462], [7.867, 5.854, 24.035], [5.202, 0.606, 22.937], [9.01, 0.599, 24.454], [7.866, 2.354, 24.04], [1.815, 4.363, 19.045], [1.362, 2.357, 22.446], [8.294, 5.376, 17.86], [1.085, 2.457, 20.156], [6.617, 2.354, 22.454], [0.377, 0.472, 20.744], [9.338, 2.358, 22.65], [3.293, 5.054, 14.888], [9.838, 2.016, 16.6], [9.332, 9.354, 22.637], [6.571, 7.603, 24.404], [5.129, 6.072, 15.409], [1.362, 9.351, 22.445], [1.366, 5.853, 22.446], [4.198, 0.734, 19.068], [9.44, 0.082, 19.201], [3.756, 0.608, 24.458], [6.391, 5.684, 20.375], [2.614, 5.852, 24.033], [9.933, 6.187, 18.798], [6.686, 9.455, 20.313], [0.853, 5.862, 20.163], [6.558, 6.467, 18.593], [0.097, 4.087, 20.873], [5.87, 1.965, 18.543], [-0.047, 4.108, 22.931], [0.175, 4.165, 12.473], [1.319, 7.606, 24.402], [6.784, 7.113, 14.684], [0.159, 7.636, 20.908], [7.865, 9.353, 24.034], [6.568, 0.608, 24.413], [0.082, 7.682, 17.18], [4.128, 5.602, 17.39], [3.758, 4.099, 24.453], [-0.049, 7.607, 22.927], [5.2, 7.605, 22.934], [2.902, 1.973, 19.733], [5.387, 0.674, 20.798], [5.334, 4.07, 20.786], [7.701, 4.268, 19.737], [1.415, 1.528, 16.39], [0.422, 9.195, 18.623], [7.81, 1.023, 13.705], [9.208, 3.759, 17.24], [3.717, 3.485, 13.714], [0.646, 9.966, 13.937], [9.059, 10.623, 14.914], [0.421, 8.776, 15.701], [6.457, 0.587, 16.809], [2.852, -0.007, 14.742], [2.404, 4.639, 17.073], [4.418, 9.054, 14.209], [5.779, 4.166, 14.335], [7.342, 2.373, 15.705], [8.582, 6.508, 14.152], [3.869, 2.41, 15.418], [5.249, 1.01, 11.389], [8.571, 0.59, 17.466], [2.369, 7.159, 19.628], [2.297, 8.608, 12.996], [7.93, 0.87, 20.327], [3.949, 0.578, 17.051], [10.073, 2.814, 14.767], [4.38, 7.72, 18.415]]}, "notes_on_the_results": {"known_limit": "Where our DFT code holds a lanthanide's 4f shell in the core, it uses pslibrary's PAW files with an added f projector. That projector was set by agreement with VASP, so a repeat in VASP isn't wholly independent. "}, "run_times": ["melt and quench of 2 cells with the learned potential PET-MAD, 64 runs (166 atoms): 2,064 to 7,037 s each on 4 vCPUs (AMD EPYC, Intel Xeon).", "r²SCAN relaxation in our DFT code, 128 runs (166 atoms): 518 to 2,985 s each on 16 vCPUs (AMD EPYC, Intel Xeon).", "HSE06 single point in our DFT code, 4 runs (166 atoms): 875 to 1,582 s each on 16 vCPUs (AMD EPYC, Intel Xeon)."]}